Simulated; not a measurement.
{"formula": "MgMn2Fe2(PO4)4", "space_group": "Pm", "property": "effective masses", "method": {"name": "r²SCAN+U without spin–orbit coupling or phonons, as the bare bands' conductivity masses, averaged over each edge's carriers at 300 K", "program": "The DFT code and BoltzTraP2 26.3.1"}, "notes": ["A carrier's mass is the harmonic mean over directions.", "The distance to the next band is the least at one k-point, among the states within 0.1 eV of the edge.", "The moments are held in their order, which a real crystal may have lost at 300 K. Another order, even of nearly the same energy, can halve or double a heavy mass.", "Values are capped at 50 mₑ. A heavier mass is only rough, and the interpolation's noise can make it far too light.", "These masses can depend strongly on the U, and with the same U two codes differed by a quarter in one of our tests. Real carriers in such a crystal may hop as small polarons, which are left out.", "The remaining notes are on the crystal's structure and ground state.", "In our tests on oxides, the gap in r²SCAN with a U missed measured ones by 0.5 eV on average, and was about as often too wide as too narrow.", "r²SCAN+U can choose the wrong magnetic order, or give one to a crystal that really has none."], "caution": "Some of these results are doubtful; see the notes after them.", "structure": {"cell": {"a": 4.972, "b": 5.908, "c": 9.848, "beta": 92.48}, "sites": [["Mg", "1a", 0.0024, 0, 0.0015], ["Mn", "1a", -0.0072, 0, 0.6424], ["Mn", "1b", 0.4916, 0.5, 0.7062], ["Fe", "1a", 0.5962, 0, 0.1807], ["Fe", "1b", 0.1431, 0.5, 0.2167], ["P", "1a", 0.1737, 0, 0.3451], ["P", "1a", 0.4696, 0, 0.838], ["P", "1b", 0.696, 0.5, 0.0205], ["P", "1b", 0.9393, 0.5, 0.5267], ["O", "1a", 0.2615, 0, 0.4913], ["O", "1a", 0.393, 0, 0.9905], ["O", "1a", 0.7762, 0, 0.8345], ["O", "1a", 0.872, 0, 0.3198], ["O", "1b", 0.2472, 0.5, 0.5588], ["O", "1b", 0.4088, 0.5, 0.0642], ["O", "1b", 0.7248, 0.5, 0.8671], ["O", "1b", 0.9137, 0.5, 0.3701], ["O", "2c", 0.3014, 0.2038, 0.2652], ["O", "2c", 0.3333, 0.2059, 0.7693], ["O", "2c", 0.7952, 0.2983, 0.591], ["O", "2c", 0.8596, 0.2936, 0.0842]], "relaxed_in": "r²SCAN+U (U = 1.7 eV on Mn and 2.5 eV on Fe)", "starting_structure": "a calculated one from the Alexandria database"}, "values": {"electron_mass_mₑ": 2.9, "electron_masses_by_direction_mₑ": {"along b": 1.1, "along a": 6.7, "normal to the ab plane": "over 50"}, "electron_density_of_states_mass_mₑ": 3.1, "effective_density_of_conduction_states_at_300_K_per_cm3": 1.3e+20, "distance_to_the_next_conduction_band_of_its_spin_eV": 0.44, "hole_mass_mₑ": 7.9, "hole_masses_by_direction_mₑ": {"along b": 2.7, "along a": "over 50", "normal to the ab plane": "over 50"}, "hole_density_of_states_mass_mₑ": 8.3, "effective_density_of_valence_states_at_300_K_per_cm3": 6e+20, "distance_to_the_next_valence_band_of_its_spin_eV": 0.58}, "ground_state": {"method": "r²SCAN+U", "program": "dft", "energy_above_hull_meV_per_atom": 74, "magnetic_order": "antiferromagnetic", "kind_of_order_is_decided_in_this_method": false}, "notes_on_the_results": {"notes": ["Electrons: 1.11 mₑ along b, 6.74 along a and 47000 normal to the ab plane, with a harmonic mean of 2.86. Their density-of-states mass, with all bands and valleys, is 3.07 mₑ. At the edge's own wavevector, the next band of its spin lies 0.55 eV higher. Among the states within 0.1 eV of the edge, that vertical distance falls to about 0.44 eV.", "Holes: 2.66 mₑ along b, 330 along a and over 10000 normal to the ab plane, with a harmonic mean of 7.92. Their density-of-states mass, with all bands and valleys, is 8.28 mₑ. At the edge's own wavevector, the next band of its spin lies 0.71 eV lower. Among the states within 0.1 eV of the edge, that vertical distance falls to about 0.58 eV.", "The gap of these bands, 0.28 eV, is well under HSE06's, 1.53, but HSE06 can overstate the gaps of such compounds, so either may be the nearer.", "The real crystal may be a metal, without these band edges.", "The magnetic cell is twice as large as the crystal's primitive cell. That folds the bands, so the next band can be the same one, brought from another wavevector.", "The remaining notes are on the crystal's structure and ground state.", "The magnetic order is undecided, since the lowest states are too close to rank with confidence."], "on_the_method": {"known_error": "We have no test on magnets or on bands as narrow as its holes', whose masses depend strongly on the functional and the U, and whose real carriers often hop as small polarons."}}, "run_times": {"this_property": ["r²SCAN+U single point with band energies, 6 runs (50 atoms, 64 k-points, spin-polarised): from 57 s (bands at 35 k-points) to 17 min (bands at 320 k-points) on 16 vCPUs, summing to 46 min.", "BoltzTraP2, band interpolation and Boltzmann transport (50 atoms, 6 bands, 244 irreducible k-points): 3 s on 4 vCPUs (AMD EPYC).", "Together these used 12 vCPU-hours."]}}